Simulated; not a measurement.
{"formula": "Y2Mg3In", "space_group": "Fmmm", "property": "relaxed structure and formation energy", "method": {"name": "r²SCAN", "program": "dft", "known_error": "On alloys and other crystals with few anions or none in our tests, it missed measured formation enthalpies by 0.05 eV per atom and volumes by 1.5% on average. Its competing phases and elements may have used any of our builds. Put on one zero, their energies agreed within 0.13 meV per atom in nine of ten, but about one magnetic run in fifty ended in another state."}, "notes": ["A learned potential took the relaxation's first steps, and DFT finished it. No distortion of lower symmetry was looked for, except any that an order of spins or orbitals brings, so the crystal may be unstable against one.", "The hull is built from a list of measured and predicted phases of these elements, in the same method. Most of those were relaxed by a learned potential and then loosely by DFT, which in a few left the potential's cell as it was.", "In our tests the cohesive energies of 22 transition metals missed by 0.4 eV per atom on average, and a compound carries its elements' errors in proportion.", "The states at the Fermi level are averaged over about 0.1 eV.", "A label such as Y1 counts that element's sites, in the structure's order.", "The formation energy is relative to hcp Y (ferromagnetic in r²SCAN, unlike the real metal; the moments lower that metal by about 40 meV per Y atom), hcp Mg and tetragonal In.", "Our list of phases has no other structure of this formula, so none was compared."], "caution": "Some of these results are doubtful; see the notes after them.", "structure": {"cell": {"a": 7.023, "b": 10.118, "c": 17.474}, "sites": [["Y", "8f", 0.25, 0.25, 0.25], ["Y", "8g", 0.2491, 0, 0], ["Mg", "8i", 0, 0, 0.3325], ["Mg", "16m", 0, 0.2479, 0.0832], ["In", "8i", 0, 0, 0.1658]], "relaxed_in": "r²SCAN", "before_relaxation": {"source": "a calculated one from the Alexandria database", "space_group": "Fmmm", "cell": {"a": 6.963, "b": 10.181, "c": 17.552}, "sites": [["Y", "8f", 0.25, 0.25, 0.25], ["Y", "8g", 0.2481, 0, 0], ["Mg", "8i", 0, 0, 0.3329], ["Mg", "16m", 0, 0.249, 0.083], ["In", "8i", 0, 0, 0.166]]}}, "values": {"formation_energy_eV_per_atom": -0.264, "energy_above_hull_meV_per_atom": 52, "cohesive_energy_eV_per_atom": 2.89, "band_gap_eV": 0.0, "states_at_fermi_level_per_eV_per_atom": 0.68, "unenhanced_sommerfeld_coefficient_mJ_per_K2_per_mol_of_atoms": 1.61, "density_g_per_cm3": 3.91, "volume_Å3_per_atom": 25.87, "magnetic_order": "ferromagnetic", "kind_of_order_is_decided_in_this_method": true, "net_moment_μB_per_formula_unit": 0.66, "dimensions_of_bonding": 3, "is_polar": false, "nearest_neighbours_Å": {"Mg–In": 2.89, "Y–In": 3.38, "Y–Mg": 3.39}, "neighbours": {"Y1": "8 Mg at 3.40 Å, 4 In at 3.41 Å and 2 Y at 3.51 Å", "Y2": "2 In at 3.38 Å, 10 Mg (4 at 3.39 and 6 at 3.42 Å) and 2 Y at 3.50 and 3.52 Å", "Mg1": "3 In (1 at 2.91 and 2 at 3.51 Å), 2 Mg at 2.95 Å and 6 Y (4 at 3.40 and 2 at 3.42 Å)", "Mg2": "1 In at 2.89 Å, 4 Mg (1 at 2.91, 1 at 2.95 and 2 at 3.51 Å) and 6 Y (2 at 3.39, 2 at 3.40 and 2 at 3.42 Å)", "In": "5 Mg (2 at 2.89, 1 at 2.91 and 2 at 3.51 Å) and 6 Y (2 at 3.38 and 4 at 3.41 Å)"}, "lowest_mixture_of_other_formulas": [{"formula": "YMg2", "space_group": "P6_3/mmc", "share_of_atoms": 0.5, "formation_energy_eV_per_atom": -0.108, "structure_is_from": "the Materials Project"}, {"formula": "YMgIn", "space_group": "P-62m", "share_of_atoms": 0.5, "formation_energy_eV_per_atom": -0.524, "structure_is_from": "the Materials Project"}], "energy_above_that_mixture_meV_per_atom": 52}, "notes_on_the_results": {"notes": ["The relaxed crystal is itself among the listed phases, one from Alexandria.", "DFT often gives a metal weak moments that the real one lacks, so this one's may not be real."]}, "run_times": {"relaxation_and_ground_state": ["The learned potential PET-MAD, first guess at the structure, which DFT may not use (12 atoms): 9 s on 4 vCPUs (Intel Xeon).", "r²SCAN single point, 15 runs: from 12 s (12 atoms, 32 k-points, spin-polarised) to 2.7 min (24 atoms, 48 k-points, spin-polarised, light settings) on 4 vCPUs, summing to 18 min.", "r²SCAN relaxation (12 atoms, 135 k-points, spin-polarised, 4 steps): 66 s on 4 vCPUs (Intel Xeon 6975P-C).", "r²SCAN single point with band energies (12 atoms, 300 k-points, bands at 137 k-points, spin-polarised): 2.4 min on 4 vCPUs (Intel Xeon 6975P-C).", "Together these used 87 vCPU-minutes."]}}